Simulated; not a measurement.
{"formula": "C4H12Cl2CuN20", "space_group": "P4nc", "property": "relaxed structure and formation energy", "method": {"name": "r²SCAN+rVV10", "program": "dft", "known_error": "On molecular and organic crystals with hydrogen in our tests, none with a Hubbard U, it put 14 formation energies 0.1 eV per atom below their measured enthalpies, and made volumes 5% too small, on average. Its competing phases and elements may have used any of our builds. Put on one zero, their energies agreed within 0.13 meV per atom in nine of ten, but about one magnetic run in fifty ended in another state."}, "notes": ["The hull is built from a list of measured and predicted phases of these elements, in the same method. Most of those were relaxed by a learned potential and then loosely by DFT, which in a few left the potential's cell as it was.", "In our tests the cohesive energies of 22 transition metals missed by 0.4 eV per atom on average, and a compound carries its elements' errors in proportion.", "The formation energy leaves out zero-point energy, which matters with so much hydrogen, and in our tests those of compounds rich in N–H bonds lay 0.06 to 0.19 eV per atom below their measured enthalpies.", "The cohesive energy is relative to free atoms, and not to free molecules.", "An organic compound can lie far above the hull and still keep, since its bonds change only over high barriers.", "The groups are judged by their atoms' distances, and leave out bonds to metals.", "A label such as N1 counts that element's sites, in the structure's order.", "The formation energy is relative to fcc Cu, graphite, N₂ molecules, H₂ molecules and Cl₂ molecules.", "Our list of phases has no other structure of this formula, so none was compared.", "r²SCAN binds monovalent Cu in halides too weakly against divalent Cu and the metal, by 0.3 to 0.5 eV for each Cu atom in our tests against measurement. So it makes the real CuCl, CuBr and CuI unstable, and halides with less Cu too stable.", "Without a U, the gap in r²SCAN+rVV10 of a compound with moments on an open d shell can be several times too narrow.", "r²SCAN+rVV10 can choose the wrong magnetic order, or give one to a crystal that really has none."], "caution": "Some of these results are doubtful; see the notes after them.", "values": {"formation_energy_eV_per_atom": -0.064, "energy_above_hull_meV_per_atom": 229, "cohesive_energy_eV_per_atom": 4.21, "band_gap_eV": 1.39, "gap_is_direct": true, "least_direct_gap_eV": 1.39, "density_g_per_cm3": 2.05, "volume_Å3_per_atom": 9.84, "magnetic_order": "ferromagnetic", "kind_of_order_is_decided_in_this_method": false, "net_moment_μB_per_formula_unit": 1.0, "covalent_groups_of_non_metals_per_formula_unit": {"CH3N5": 4}, "dimensions_of_bonding": 0, "is_polar": true, "nearest_neighbours_Å": {"N–H": 1.01, "N–N": 1.28, "C–N": 1.33, "Cu–N": 2.0, "H–Cl": 2.16, "Cu–Cl": 2.57}, "neighbours": {"Cu": "4 N at 2.00 Å and 2 Cl at 2.57 and 2.75 Å [CuN₄Cl₂ octahedron, uneven bonds]", "C": "3 N (1 at 1.33 and 2 at 1.34 Å)", "N1 and N3": "2 N at 1.28 to 1.36 Å (107 to 111° apart)", "N2": "1 C at 1.34 Å, 1 N at 1.36 Å (C–N–N 107°) and 1 Cu at 2.00 Å", "N4": "1 H at 1.02 Å, 1 C at 1.34 Å and 1 N at 1.35 Å (C–N–N 110°)", "N5": "2 H at 1.01 Å (117° apart) and 1 C at 1.33 Å", "H1 and H3": "1 N at 1.01 Å, facing 1 N at 2.26 to 2.47 Å (N–H···N 133 to 153°)", "H2": "1 N at 1.02 Å, facing 1 Cl at 2.16 Å (N–H···Cl 153°)", "Cl1": "1 Cu at 2.57 Å", "Cl2": "4 H at 2.16 Å (bonded to other atoms) and 1 Cu at 2.75 Å"}, "shortest_distances_of_other_pairs_Å": {"Cu–C": 3.05}, "lowest_mixture_of_other_formulas": [{"formula": "N2", "space_group": "P4_2/mnm", "share_of_atoms": 0.359, "formation_energy_eV_per_atom": -0.047, "structure_is_from": "the Materials Project"}, {"formula": "NH4Cl", "space_group": "P-43m", "share_of_atoms": 0.308, "formation_energy_eV_per_atom": -0.706, "structure_is_from": "the Materials Project"}, {"formula": "C3H6N6", "space_group": "P2_1/c", "share_of_atoms": 0.256, "formation_energy_eV_per_atom": -0.23}, {"formula": "C", "share_of_atoms": 0.051}, {"formula": "Cu", "share_of_atoms": 0.026}], "energy_above_that_mixture_meV_per_atom": 229}, "measured": ["Measured at 294 K: a = 9.513 Å and c = 8.851 Å (Inorganic Chemistry, 2012; COD 4328997). The relaxed volume is 4.1% smaller. In the measured cell, the relaxed fractional coordinates put every atom but H within 0.05 Å of its measured place, and every H within 0.28 Å. A measured place of H is often rough, above all where it was found with X-rays, which hardly see H and put it too near the atom that it is bonded to.", "Measured: volume 10.27 Å³/atom (294 K, diffraction)."], "structure": {"cell": {"a": 9.397, "c": 8.697}, "sites": [["Cu", "2a", 0, 0, -0.0029], ["C", "8c", 0.2203, 0.2312, 0.0614], ["N", "8c", 0.0651, 0.2897, 0.8872], ["N", "8c", 0.1037, 0.1855, 0.9871], ["N", "8c", 0.1055, 0.3489, 0.3957], ["N", "8c", 0.139, 0.2518, 0.5041], ["N", "8c", 0.1622, 0.7029, 0.1662], ["H", "8c", 0.0752, 0.7459, 0.2167], ["H", "8c", 0.0736, 0.1684, 0.5314], ["H", "8c", 0.1215, 0.7105, 0.7223], ["Cl", "2a", 0, 0, 0.2923], ["Cl", "2a", 0, 0, 0.6813]], "relaxed_in": "r²SCAN+rVV10", "before_relaxation": {"source": "a measured one from the Crystallography Open Database", "space_group": "P4nc", "cell": {"a": 9.513, "c": 8.851}, "sites": [["Cu", "2a", 0, 0, 0], ["C", "8c", 0.2204, 0.2287, 0.0614], ["N", "8c", 0.0654, 0.2885, 0.8911], ["N", "8c", 0.105, 0.1845, 0.9908], ["N", "8c", 0.1084, 0.3481, 0.3983], ["N", "8c", 0.143, 0.2512, 0.5042], ["N", "8c", 0.1628, 0.7032, 0.1652], ["H", "8c", 0.08, 0.7268, 0.1949], ["H", "8c", 0.0907, 0.1818, 0.531], ["H", "8c", 0.1301, 0.7029, 0.7027], ["Cl", "2a", 0, 0, 0.2946], ["Cl", "2a", 0, 0, 0.6825]]}}, "notes_on_the_results": {"notes": ["DFT reaches this structure both by itself and after a learned potential has taken the relaxation's first steps. No distortion of lower symmetry was looked for, except any that an order of spins or orbitals brings, so the crystal may be unstable against one.", "Through its 4 N and 2 Cl, Cu shares corners with 4 C. Through its 3 N, C shares a corner with 1 Cu.", "The strongest bonds, judged by their lengths, form separate CuC₄N₂₀H₁₂Cl₂ groups, and the shortest contact between those is H–Cl at 2.16 Å. Between atoms other than H it is N–Cl at 3.11 Å.", "The magnetic order is undecided, since the lowest states are too close to rank with confidence. The spins lie 7.9 Å or more apart and hardly couple, so they would be paramagnetic at all but the lowest temperatures.", "The band gap is direct, at a point near k = (0, 0, 0.47). Both edges of the gap belong to the minority spin. The valence bands are as high at A, to within 0.01 eV. The conduction bands are as low at Γ, to within 0.01 eV. Here k is in the reciprocal axes of the conventional cell."]}, "run_times": {"relaxation_and_ground_state": ["The learned potential PET-MAD, first guess at the structure, which DFT may not use (78 atoms): 21 s on 4 vCPUs (Intel Xeon).", "r²SCAN+rVV10 single point, 7 runs: from 14 s (78 atoms, 3×3×3 k-mesh, light settings) to 44 s (156 atoms, 8 k-points, spin-polarised, light settings) on 16 vCPUs (Intel Xeon), summing to 3.2 min.", "r²SCAN+rVV10 relaxation, 4 runs (78 atoms, spin-polarised): from 45 s (54 k-points, 2 steps) to 2.0 min (3×3×3 k-mesh, 13 steps) on 16 vCPUs (Intel Xeon), summing to 4.6 min.", "r²SCAN+rVV10 single point with band energies, 2 runs (78 atoms, 54 k-points, spin-polarised): 2.9 min (bands at 26 k-points) and 3.0 min (bands at 53 k-points) on 16 vCPUs (Intel Xeon).", "Together these used 3.7 vCPU-hours."]}}